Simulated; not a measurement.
{"formula": "CsZnBe3F9", "space_group": "P-6c2", "property": "spin–orbit splittings at the band edges", "method": {"name": "r²SCAN with spin–orbit coupling", "program": "dft", "known_error": "In our tests on 11 semiconductors with no atom heavier than tellurium, r²SCAN's split-off energies were typically 5% under the measured ones (in Carrier and Wei, arXiv:cond-mat/0403409), while its gaps are usually too narrow, and its spin splittings have had only one test against measurement (Sakano et al., arXiv:1205.3005)."}, "notes": ["The bands, and so the gap, were made self-consistent with spin–orbit coupling, with no atom moved.", "Coordinates of k are in the reciprocal axes of the conventional cell.", "The remaining notes are on the crystal's structure and ground state.", "The gap of a halide in r²SCAN is typically 25 to 35% too narrow, by our tests."], "structure": {"cell": {"a": 6.805, "c": 9.757}, "sites": [["Cs", "2a", 0, 0, 0], ["Zn", "2c", "1/3", "2/3", 0], ["Be", "6k", 0.467, 0.0566, 0.25], ["F", "6k", 0.4267, 0.2683, 0.25], ["F", "12l", 0.0808, 0.4372, 0.1206]], "relaxed_in": "r²SCAN", "starting_structure": "a guess, made by putting other elements into another crystal's structure, and relaxing or resizing it with learned potentials"}, "values": {"r²SCAN_gap_without_the_coupling_eV": 7.17, "r²SCAN_gap_with_the_coupling_eV": 7.16, "valence_top_at": "near k = (0.42, 0.08, 0)", "conduction_bottom_at": "Γ", "valence_spin_splitting_meV": 3, "valence_spin_splitting_coefficient_α_eV_Å": "under 0.05", "conduction_spin_splitting_meV": 0, "conduction_spin_splitting_coefficient_α_eV_Å": "under 0.05"}, "ground_state": {"method": "r²SCAN", "program": "dft", "energy_above_hull_meV_per_atom": 0, "magnetic_order": "none"}, "notes_on_the_results": {"notes": ["Without the coupling, neither edge is a threefold level that lies clear of the other bands, so no split-off energy is given.", "Spins at the valence edge: the band's two branches lie 2.8 meV apart. The edge lies 0.089 Å⁻¹ from M, where time reversal makes them meet, and under 1 meV higher than the band there. Near M they have no splitting that is linear in k, or one with a coefficient under 0.05 eV Å. The fit gives about 0.017, which is too small to be resolved here.", "Spins at the conduction edge: the band's two branches lie within 1 meV of each other. Near Γ they have no splitting that is linear in k, or one with a coefficient under 0.05 eV Å."]}, "run_times": {"this_property": ["r²SCAN+SOC single point with band energies (28 atoms, 48 k-points, with a search for the band edges over many further k-points): 39 s on 16 vCPUs (AMD EPYC)."]}}